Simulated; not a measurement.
{"formula": "GeSi", "space_group": "F-43m", "property": "Seebeck coefficient against doping and temperature", "of": {"carriers": "electrons"}, "method": {"name": "Boltzmann equation at a constant relaxation time, on HSE06's bands with spin–orbit coupling, as our own script fitted them to its levels and r²SCAN's", "program": "The DFT code and BoltzTraP2 26.3.1", "known_error": "In our tests on 16 doped crystals with gaps under 1 eV in r²SCAN, it missed 66 measured coefficients by 20 μV/K in the median, and nine in ten by under 70."}, "notes": ["BoltzTraP2 interpolated the bands from 343 k-points that symmetry leaves distinct, and misses further points near the edges by about 1 meV.", "Each mass is that of one parabolic band with as many electrons and the same conductivity or Seebeck coefficient. Those are of the electrons alone, and count the undoped crystal's own among them.", "While one sign of carrier conducts, the coefficient depends on how the relaxation time changes with energy, and not on its length. The second set of values has scattering in proportion to the density of states, which in doped crystals missed measurements by more, nearly always falling short, and sometimes had the wrong sign.", "Doping only moves the Fermi level in the static crystal's bands, which is crude at 10²¹ per cm³. Phonon drag and polarons are left out, and whether the crystal can be so doped or so heated isn't calculated."], "caution": "Some of these results are doubtful; see the notes after them.", "structure": {"cell": {"a": 5.545}, "sites": [["Ge", "4a", 0, 0, 0], ["Si", "4c", 0.25, 0.25, 0.25]], "relaxed_in": "r²SCAN", "starting_structure": "a calculated one from the Materials Project"}, "values": {"net_doping_per_cm3": [1e+18, 1e+19, 1e+20, 1e+21], "seebeck_coefficient_microvolt_per_K": {"300 K": [-508, -312, -134, -37], "600 K": [-598, -400, -210, -76], "900 K": [-625, -458, -265, -114]}, "seebeck_coefficient_with_scattering_by_density_of_states_microvolt_per_K": {"300 K": [-454, -261, -98, -18], "600 K": [-548, -351, -165, -38], "900 K": [-548, -403, -211, -62]}, "conductivity_over_relaxation_time_1e18_per_ohm_m_s": {"300 K": [0.1, 1.0, 9.5, 76], "600 K": [0.092, 0.92, 8.9, 77], "900 K": [0.09, 0.86, 8.5, 77]}, "undoped_seebeck_coefficient_microvolt_per_K": {"600 K": -71, "900 K": -39}, "undoped_seebeck_coefficient_with_scattering_by_density_of_states_microvolt_per_K": {"600 K": 321, "900 K": 187}, "undoped_conductivity_over_relaxation_time_1e18_per_ohm_m_s": {"600 K": 0.00043, "900 K": 0.024}, "undoped_carriers_of_each_sign_per_cm3": {"600 K": 2500000000000000.0, "900 K": 1.4e+17}, "fermi_level_above_the_conduction_band_bottom_eV": {"300 K": [-0.09, -0.03, 0.06, 0.29], "600 K": [-0.23, -0.11, 0.02, 0.28], "900 K": [-0.4, -0.22, -0.03, 0.27]}, "conductivity_mass_in_electron_masses": {"300 K": [0.28, 0.28, 0.3, 0.37], "600 K": [0.31, 0.31, 0.32, 0.37], "900 K": [0.33, 0.33, 0.33, 0.37]}, "seebeck_mass_in_electron_masses": {"300 K": [1.1, 1.1, 1.1, 1.2], "600 K": [1.1, 1.1, 1.1, 1.3], "900 K": [1.2, 1.2, 1.2, 1.4]}, "highest_power_factor_over_relaxation_time_1e10_W_per_m_K2_s": {"300 K": 17, "600 K": 44, "900 K": 99}, "doping_at_that_power_factor_per_cm3": {"300 K": 9e+19, "600 K": 1e+21, "900 K": 1e+21}, "seebeck_coefficient_at_that_power_factor_microvolt_per_K": {"300 K": -145, "600 K": -76, "900 K": -114}, "with_a_coefficient_of_at_least_100_microvolt_per_K": {"highest_power_factor_over_relaxation_time_1e10_W_per_m_K2_s": {"600 K": 44}, "doping_at_that_power_factor_per_cm3": {"600 K": 3e+20}, "seebeck_coefficient_at_that_power_factor_microvolt_per_K": {"600 K": -138}}, "gap_of_these_bands_eV": 1.04}, "ground_state": {"method": "r²SCAN", "program": "dft", "energy_above_hull_meV_per_atom": 13, "magnetic_order": "none"}, "notes_on_the_results": {"notes": ["The bands are r²SCAN's, corrected by a fit to HSE06's own levels at 64 k-points. Near the edges the fit misses a point that is left out of it by about 1 meV, on average.", "The bands have a gap of 1.04 eV, against a gap of 0.72 eV in r²SCAN with spin–orbit coupling.", "Within 0.3 eV of their bottom, the conduction bands have minima at a point near k = (0.83, 0, 0) (6 valleys). Here k is in the reciprocal axes of the conventional cell. Valleys with a barrier of under 15 meV between them count as one.", "The undoped crystal's own electrons and holes change the coefficient by 10 μV/K or more up to 10¹⁸ per cm³ at 900 K, and the second set's often at heavier doping and lower temperature too. Those values hang on the gap, and on giving electrons and holes the same relaxation time.", "The undoped values hang on the gap, and the coefficient above all on the assumption that electrons and holes have the same relaxation time. At 600 and 900 K the two sets disagree even in its sign, so the bands alone don't settle it. At 600 K they hold only for a perfect crystal, since a real one's defects can outnumber so few carriers. At 600 K the coefficient can be tens of μV/K off, since the sums count no state over 18 kT from the Fermi level. At 300 K the gap is too wide for the sums to give them.", "The highest power factor is sought among the dopings of 10¹⁷ to 10²¹ per cm³ that give the coefficient the carriers' own sign, and leave the Fermi level within 0.5 eV of the gap. At 600 and 900 K it is still rising at one of those limits. At 600 K its coefficient is under 100 μV/K in size, so the carriers' own conduction of heat would leave a poor thermoelectric.", "The remaining notes are on the crystal's structure and ground state.", "At its size, the gap in r²SCAN is typically 20 to 40% too narrow, by our tests, and can be under half the real one."]}, "run_times": {"this_property": ["r²SCAN+SOC single point with band energies, 6 runs (2 atoms, 432 k-points): from 6 s (bands at 16 k-points) to 10 s (bands at 157 k-points) on 4 vCPUs (AMD EPYC), summing to 46 s.", "Gaussian-process model of a hybrid's correction to the bands, 3 runs: 2 s each on 4 vCPUs, summing to 6 s.", "HSE06+SOC single point with band energies, 2 runs (2 atoms, 6×6×6 k-mesh, light settings): 19 s (bands at 28 k-points) and 26 s (bands at 20 k-points) on 16 vCPUs (AMD EPYC).", "BoltzTraP2, band interpolation and Boltzmann transport (2 atoms, 10 bands, 343 irreducible k-points): 49 s on 4 vCPUs (AMD EPYC).", "BoltzTraP2, band interpolation and search for valleys (2 atoms, 10 bands, 343 irreducible k-points): 66 s on 4 vCPUs (AMD EPYC).", "Together these used 23 vCPU-minutes."]}}